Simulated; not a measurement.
{"formula": "SrTaAsO6", "space_group": "P312", "property": "refractive index and optical absorption", "method": {"name": "r²SCAN by independent particles, moved to HSE06's gap, without excitons, local fields, phonons or spin–orbit coupling", "program": "dft", "known_error": "In our tests on 54 crystals with direct gaps over 1.2 eV, it missed the refractive index measured below the gap by 3% on average, while Abbe numbers were about a quarter too high, and absorption near the edge was often only half the measured."}, "notes": ["The onsets share the error of HSE06's gap. In our tests on 35 oxides of early transition metals to which it gave over 4 eV, HSE06's gap was always wider than the measured one, mostly an edge of absorption, by 1.0 eV on average.", "The remaining notes are on the crystal's structure and ground state.", "In a wide-gap oxide of Ti, V, Nb, Ta, Mo or W, the gap in r²SCAN is typically 0 to 15% below the measured edge of absorption, by our tests."], "structure": {"cell": {"a": 5.128, "c": 5.345}, "sites": [["Sr", "1a", 0, 0, 0], ["Ta", "1d", "1/3", "2/3", 0.5], ["As", "1f", "2/3", "1/3", 0.5], ["O", "6l", 0.3939, 0.0208, 0.3023]], "relaxed_in": "r²SCAN", "starting_structure": "a calculated one from the Alexandria database"}, "values": {"refractive_index_at_long_wavelengths": 1.88, "electronic_permittivity": 3.55, "refractive_index_at_589_nm": 1.92, "refractive_index_at_589_nm_by_polarisation": {"across c": 1.96, "along c": 1.84}, "birefringence_at_long_wavelengths": 0.109, "birefringence_at_589_nm": 0.121, "abbe_number": 38, "onset_of_direct_absorption_at_1_per_μm_eV": 5.09, "onset_above_band_gap_eV": 0.71, "onset_of_direct_absorption_at_10_per_μm_eV": 5.52, "direct_absorption_at_589_nm_per_μm": 0, "efficiency_of_an_ideal_solar_cell_0.5_μm_thick_by_direct_absorption_percent": 0.0}, "ground_state": {"method": "r²SCAN", "program": "dft", "energy_above_hull_meV_per_atom": 71, "magnetic_order": "none"}, "notes_on_the_results": {"notes": ["Every transition is moved up by 1.13 eV, which makes the least direct gap 4.45 eV, as in HSE06. The band gap in HSE06 is 4.38 eV, and without phonons nothing is absorbed between the two.", "The transition across r²SCAN's least direct gap, at Γ, is weak: its Kane energy 2|p|²/m is 0.05 eV, as a mean over polarisations (0.00 across c and 0.15 along c). The first transition at that point whose mean Kane energy is 1 eV or more lies 1.08 eV higher.", "Direct absorption that is under 1 per μm, but can still matter in a thick piece, begins at the least direct gap of 4.45 eV.", "Some polarisation reaches 1 per μm at 5.06 eV, and at 5.28 eV all of them do, a spread of 0.22 eV. By axis, it is first reached at 5.06 eV across c and 5.28 eV along c.", "Up to 11 eV, the mean ε₂, smoothed, has peaks of 3.0 at 5.9 eV, 3.6 at 6.9 eV, 2.6 at 8.0 eV and 6.1 at 10.4 eV."]}, "run_times": {"this_property": ["HSE06 single point with band energies (9 atoms, 4×4×4 k-mesh, bands at 1 k-point): 12 s on 16 vCPUs (AMD EPYC).", "r²SCAN single point with independent-particle optics, 2 runs (9 atoms, 150 k-points): 15 s (1 k-point for the optics, 25 empty bands) and 12 min (37 empty bands) on 4 vCPUs (AMD EPYC).", "Together these used 52 vCPU-minutes."]}}